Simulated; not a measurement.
{"film": "amorphous HfSiO₄", "guest": "Ti", "charge": "0", "method": "Plane-wave PAW DFT in our DFT code, at Γ, in fixed periodic cells with one added atom of the guest. Many starts were proposed by a learned potential, and r²SCAN found every structure here, with a cutoff of 330 eV, coarse grids and a held total spin. Energies are single points at those structures, with a free spin and the program's search for lower electronic states, in r²SCAN, r²SCAN+rVV10 and PBEsol at 570 eV, and in HSE06 and DD-PBE0 at 510 eV. (The cutoffs are smooth, and the program's warnings quote their upper ends, 10% higher.) Another method may prefer another site, spin or path than r²SCAN's. DD-PBE0 is PBE0 with 1/ε∞ of exact exchange, here 0.33. A full shell with a wide gap was tested for a magnetic state only in r²SCAN. There is no spin–orbit coupling, and no thermal or zero-point term. A cell's highest filled and lowest empty Kohn–Sham levels are given where they lie at the guest, shifted for its images, which can put them outside the gap.", "cells": "The film is modelled by 6 periodic cells, with no surface, which were chosen from 8 for a low energy, a wide gap and few dangling bonds. First the learned potential PET-MAD-S 1.6 quenched them from the melt at a median rate of about 70 K/ps, with springs to keep hot anions from pairing. r²SCAN, in an earlier build of our DFT code, then aged each by keeping whichever of over 100 local disturbances lowered it, and r²SCAN+rVV10 relaxed it to zero stress. This record uses 3 of them.", "check_against_measurements": "This film and charge haven't been checked. In the method's main check, which it missed, singly charged ions' barriers in SiO₂ and As₂Se₃ were about a quarter too low. Six looser comparisons were from 56% too low to 31% too high, and four disputed or doubtful measurements were missed by factors of 2 to 9.", "known_errors": "Cells' barriers scatter by a median 21% of their mean. A missed chain leaves a barrier too high, and a missed site too low. Searched twice as hard from another seed, 11 barriers under 2.8 eV moved by a mean of 7% (37% at worst). Higher ones are usually too high: 11 moved by a mean of 12% (39% at worst), mostly downwards. The RPA, at r²SCAN's structures, differed from 113 full shells' barriers by a mean of 4%, and VASP's r²SCAN from 14 barriers by 1%. In cells four times as large, 9 barriers at charge +1 moved by a mean of 1.4%, and 3 other saddles weren't found again. Real films have rarer and deeper traps, and other defects, than a few small cells do.", "film_alone": {"atoms_in_a_cell": {"Hf": 18, "O": 72, "Si": 18}, "density_g_per_cm3": 5.52, "r²SCAN_permittivity_at_Γ_as_a_median_of_three_cells": {"static": 8.7, "optical": 3.03}, "gap_at_Γ_eV": {"r²SCAN": 4.81, "r²SCAN+rVV10": 4.77, "PBEsol": 4.25, "HSE06": 5.96, "DD-PBE0": 7.52}}, "definitions": "A cell's barrier is the highest top on the lowest chain of hops found that takes the guest from its lowest site to a site at least 10 Å away, and counts from the lowest site. The search, in r²SCAN, pulled the guest from the low sites in many directions, ran elastic bands between some of them, converged the saddles that mattered, and relaxed to both sides of each. The other methods were run only at the first site and r²SCAN's one or two highest tops, so they can miss their own highest. It's that atom's own barrier, with no field and no other defect. The charge is the whole cell's, and the barrier has no correction for its images. The film's strain energy is that of its atoms as they stand, with the guest taken away, over the untouched film. Its lasting change compares the last site with the first, each emptied and relaxed. Two of the film's atoms count as bonded up to 0.33 Å over their covalent radii's sum, unless both are Si, Ge, B or P and they share two or more N, O or C neighbours. A bond is listed as broken or made only if their distance also changes by over 0.5 Å, and a metal's contacts with metals, Si or Ge aren't listed.", "this_charge's_mean_energy_over_the_stablest_at_mid-gap_eV": {"r²SCAN": 2.47, "HSE06": 3.14}, "mean_barrier_eV": {"r²SCAN": 2.13, "r²SCAN+rVV10": 2.09, "PBEsol": 2.06, "HSE06": 2.23, "DD-PBE0": 2.27}, "methods_spread_percent_of_r²SCAN's": 10, "methods_agree_on_the_cells'_order": false, "rates": {"about": "log₁₀ of the rate a second of such a move, from each method's mean barrier, with an assumed prefactor of 10¹³ a second, no field, and the film and the charge unchanged. An error of 0.2 eV is 1.5 powers of ten at 400 °C.", "100 °C": {"r²SCAN": -15.8, "r²SCAN+rVV10": -15.2, "PBEsol": -14.8, "HSE06": -17.1, "DD-PBE0": -17.7, "r²SCAN's_slowest_and_fastest_cells": [-16.2, -15.0]}, "400 °C": {"r²SCAN": -2.9, "r²SCAN+rVV10": -2.6, "PBEsol": -2.4, "HSE06": -3.7, "DD-PBE0": -4.0, "r²SCAN's_slowest_and_fastest_cells": [-3.2, -2.5]}}, "by_cell": {"cell 1": {"search": "192 pulls and 6 bands met 87 sites and 12 converged saddles, in 5,234 force calls, of which the last 3,838 gained little or nothing.", "barrier_eV": {"r²SCAN": 2.14, "r²SCAN+rVV10": 2.09, "PBEsol": 1.9, "HSE06": 2.27, "DD-PBE0": 2.35}, "r²SCAN": {"lowest_site": {"film's_bonds_changed": {"broken": {"Hf–O": 2, "Si–O": 2}, "made": {"Hf–O": 2, "Si–O": 1}}, "neighbours_Å": "O 2.17, O 2.23, O 2.28, O 2.68, Si 2.68, O 2.68", "guest's_Bader_charge_e": 1.48, "cell's_moment_μB": 2.0, "guest's_Hirshfeld_moment_μB": 1.74, "highest_filled_level": {"over_the_film's_valence_edge_eV": 3.29, "share_on_the_guest": 0.84}, "lowest_empty_level": {"over_the_film's_valence_edge_eV": 4.53, "share_on_the_guest": 0.77}, "film's_strain_energy_eV": 5.18, "atoms_within_3.6_Å_of_the_guest_xyz": "O 0.44 1.48 -1.53; O -0.80 -1.95 0.71; O -2.13 0.72 -0.35; O 2.12 -0.45 -1.57; Si 1.09 1.75 1.70; O -0.30 -0.64 -2.58; Si 1.02 0.29 -2.49; O 0.04 -0.98 2.95; Si -2.82 1.25 1.05; O 1.49 3.01 0.67; O -2.14 1.03 2.52; Si -0.88 -2.36 2.43"}, "highest_top": {"distance_from_the_lowest_site_Å": 8.4, "film's_bonds_changed_since_then": {"broken": {"Hf–O": 1}, "made": {"Hf–O": 1}}, "neighbours_Å": "O 2.11, O 2.12, O 2.14, O 2.15, O 2.62", "guest's_Bader_charge_e": 1.62, "cell's_moment_μB": 2.0, "guest's_Hirshfeld_moment_μB": 1.61, "lowest_empty_level": {"over_the_film's_valence_edge_eV": 4.13, "share_on_the_guest": 0.77}, "film's_strain_energy_eV": 7.57, "atoms_within_3.6_Å_of_the_guest_xyz": "O 1.64 1.27 0.39; O 0.57 -1.77 1.01; O -0.51 1.20 -1.69; O -1.96 -0.49 -0.73; O 1.87 -0.07 -1.83; Si -1.60 0.08 -2.24; Hf 1.41 1.87 -1.70; O -1.92 1.33 1.75; Si -2.68 -1.63 0.22; O -2.39 -1.10 1.72; Hf 2.45 -1.02 1.79; Si 1.36 2.76 1.06; Si -0.33 -3.16 0.89; O -0.85 -1.02 -3.07; O -1.68 -2.91 0.01; O 1.85 0.48 2.85; O 0.20 2.83 2.14; O 0.88 3.45 -0.33"}, "hops": [{"top_eV": 0.74, "top_is": "the highest point of a pull or a band, as no saddle converged", "neighbours_at_the_top_Å": "O 2.16, O 2.25, O 2.39, Si 2.61, O 2.70, O 2.78", "next_site_eV": 0.29, "neighbours_there_Å": "O 2.08, O 2.24, O 2.27, O 2.42, O 2.58", "guest_moves_Å": 3.0, "film's_largest_move_Å": 0.3, "lesser_sites_passed": 3}, {"top_eV": 1.01, "neighbours_at_the_top_Å": "O 1.97, O 2.10, O 2.35, O 2.38, O 2.81", "next_site_eV": 0.24, "neighbours_there_Å": "O 2.11, O 2.13, O 2.18, O 2.19, O 2.34, O 2.35", "guest_moves_Å": 2.8, "film's_largest_move_Å": 0.6, "lesser_sites_passed": 1}, {"top_eV": 1.34, "neighbours_at_the_top_Å": "O 2.04, O 2.04, O 2.13, O 2.26, O 2.76", "next_site_eV": 0.82, "neighbours_there_Å": "O 2.06, O 2.09, O 2.16, O 2.29, O 2.37", "guest_moves_Å": 2.2, "film's_largest_move_Å": 0.9, "lesser_sites_passed": 1}, {"top_eV": 1.68, "neighbours_at_the_top_Å": "O 2.00, O 2.10, O 2.16, O 2.22", "next_site_eV": 1.27, "neighbours_there_Å": "O 2.11, O 2.19, O 2.21, O 2.27, O 2.33, O 2.39", "guest_moves_Å": 2.1, "film's_largest_move_Å": 0.4}, {"top_eV": 2.14, "neighbours_at_the_top_Å": "O 2.11, O 2.12, O 2.14, O 2.15, O 2.62", "next_site_eV": 1.1, "neighbours_there_Å": "O 2.09, O 2.11, O 2.33, O 2.33, O 2.38, O 2.38", "guest_moves_Å": 2.9, "film's_largest_move_Å": 0.7, "lesser_sites_passed": 1}, {"top_eV": 1.95, "neighbours_at_the_top_Å": "O 1.99, O 2.01, O 2.10, O 2.19, O 2.26, O 2.64", "next_site_eV": 1.93, "neighbours_there_Å": "O 1.99, O 2.06, O 2.09, O 2.15, O 2.22, O 2.45", "guest_moves_Å": 2.5, "film's_largest_move_Å": 0.6, "lesser_sites_passed": 4}], "film's_bonds_changed_at_the_end": {"broken": {"Hf–O": 3}, "made": {"Hf–O": 3}}, "lasting_change_in_the_film_eV": 0.01}}, "cell 2": {"search": "337 pulls and 16 bands met 138 sites and 17 converged saddles, in 10,327 force calls, of which the last 4,132 gained little or nothing.", "barrier_eV": {"r²SCAN": 2.16, "r²SCAN+rVV10": 2.12, "PBEsol": 2.27, "HSE06": 2.27, "DD-PBE0": 2.27}, "r²SCAN": {"lowest_site": {"film's_bonds_changed": {"broken": {"Hf–O": 4}, "made": {"Hf–O": 3}}, "neighbours_Å": "O 2.16, O 2.22, O 2.28, O 2.55", "guest's_Bader_charge_e": 1.19, "cell's_moment_μB": 2.0, "guest's_Hirshfeld_moment_μB": 1.69, "highest_filled_level": {"over_the_film's_valence_edge_eV": 3.43, "share_on_the_guest": 0.78}, "film's_strain_energy_eV": 2.87, "atoms_within_3.6_Å_of_the_guest_xyz": "O 0.13 -1.61 1.43; O -1.34 1.29 -1.22; O 1.47 -1.48 -0.93; O -1.02 1.33 1.92; Hf 0.04 -2.86 -0.14; Hf -2.15 -0.72 -1.87; O 1.42 2.78 -0.76; O 2.84 1.38 0.75; O -3.28 0.79 0.78; O 2.07 -0.05 2.80; Si -2.62 0.96 2.23; Si 1.61 -2.13 -2.40"}, "highest_top": {"distance_from_the_lowest_site_Å": 7.2, "film's_bonds_changed_since_then": {"made": {"Hf–O": 1}}, "neighbours_Å": "O 2.21, O 2.22, O 2.22, O 2.70", "guest's_Bader_charge_e": 1.21, "cell's_moment_μB": 2.0, "guest's_Hirshfeld_moment_μB": 2.16, "highest_filled_level": {"over_the_film's_valence_edge_eV": 3.25, "share_on_the_guest": 0.73}, "film's_strain_energy_eV": 3.73, "atoms_within_3.6_Å_of_the_guest_xyz": "O 1.01 -0.22 1.95; O -0.76 2.08 0.15; O 1.99 -0.80 -0.58; O -0.03 -2.57 -0.82; Si 1.50 -2.16 -1.34; Si 0.02 0.56 2.97; O -1.51 0.03 2.66; O -2.53 -0.79 -1.75; Hf -1.07 -1.69 -2.58; Si -0.02 3.02 1.28; O -0.39 0.17 -3.34; O 0.10 2.13 2.64; O 3.30 0.92 0.80"}, "hops": [{"top_eV": 1.89, "top_is": "the highest point of a pull or a band, as no saddle converged", "neighbours_at_the_top_Å": "O 2.06, O 2.16, O 2.33, O 2.38", "next_site_eV": 1.01, "neighbours_there_Å": "O 2.11, O 2.17, O 2.20, O 2.24, O 2.36, O 2.41, O 2.49", "guest_moves_Å": 5.2, "film's_largest_move_Å": 0.9, "lesser_sites_passed": 5}, {"top_eV": 2.0, "top_is": "the highest point of a pull or a band, as no saddle converged", "neighbours_at_the_top_Å": "O 2.11, O 2.24, O 2.31, O 2.31, O 2.49, O 2.77", "next_site_eV": 1.67, "neighbours_there_Å": "O 2.20, O 2.29, O 2.30, O 2.31, O 2.34, O 2.49", "guest_moves_Å": 0.4, "film's_largest_move_Å": 1.1}, {"top_eV": 2.16, "neighbours_at_the_top_Å": "O 2.21, O 2.22, O 2.22, O 2.70", "next_site_eV": 1.66, "neighbours_there_Å": "O 2.18, O 2.29, O 2.34, O 2.50", "guest_moves_Å": 2.3, "film's_largest_move_Å": 0.9, "lesser_sites_passed": 1}, {"top_eV": 2.02, "neighbours_at_the_top_Å": "O 2.07, O 2.31, O 2.44, O 2.67", "next_site_eV": 1.47, "neighbours_there_Å": "O 2.03, O 2.22, O 2.27, O 2.29, O 2.37", "guest_moves_Å": 2.3, "film's_largest_move_Å": 0.4, "lesser_sites_passed": 2}], "film's_bonds_changed_at_the_end": "none", "lasting_change_in_the_film_eV": 0.0}}, "cell 3": {"search": "207 pulls and 8 bands met 97 sites and 20 converged saddles, in 6,707 force calls, of which the last 4,116 gained little or nothing.", "barrier_eV": {"r²SCAN": 2.07, "r²SCAN+rVV10": 2.06, "PBEsol": 1.99, "HSE06": 2.15, "DD-PBE0": 2.2}, "r²SCAN": {"lowest_site": {"film's_bonds_changed": {"broken": {"Si–O": 1}, "made": {"Hf–O": 1}}, "neighbours_Å": "O 2.14, O 2.15, O 2.18, O 2.18, O 2.31", "guest's_Bader_charge_e": 1.62, "cell's_moment_μB": 2.0, "guest's_Hirshfeld_moment_μB": 1.61, "highest_filled_level": {"over_the_film's_valence_edge_eV": 3.4, "share_on_the_guest": 0.79}, "lowest_empty_level": {"over_the_film's_valence_edge_eV": 4.82, "share_on_the_guest": 0.48}, "film's_strain_energy_eV": 6.69, "atoms_within_3.6_Å_of_the_guest_xyz": "O -1.33 -1.67 -0.16; O 0.89 -1.27 -1.49; O 1.24 1.69 0.60; O -0.20 1.28 -1.75; O -2.12 0.61 0.68; Si -2.19 -1.02 1.15; O 0.68 -2.12 1.99; Hf 0.21 3.00 -0.67; Hf -0.63 -2.61 -1.75; Hf 0.40 0.22 -3.30; Si 2.85 1.64 0.94; O 2.34 0.51 -2.55; O 3.24 0.10 1.31"}, "highest_top": {"distance_from_the_lowest_site_Å": 4.2, "film's_bonds_changed_since_then": "none", "neighbours_Å": "O 1.93, O 2.02, O 2.06, O 2.70", "guest's_Bader_charge_e": 1.55, "cell's_moment_μB": 2.0, "guest's_Hirshfeld_moment_μB": 1.55, "highest_filled_level": {"over_the_film's_valence_edge_eV": 2.73, "share_on_the_guest": 0.67}, "lowest_empty_level": {"over_the_film's_valence_edge_eV": 3.87, "share_on_the_guest": 0.66}, "film's_strain_energy_eV": 6.95, "atoms_within_3.6_Å_of_the_guest_xyz": "O -1.56 -0.95 -0.64; O -0.96 1.68 0.59; O 1.20 1.55 -0.64; Si 0.70 2.50 0.69; O 0.01 0.33 -2.68; O 0.46 0.35 2.88; Si -2.32 1.38 1.45; Hf 2.07 0.64 -2.23; O -2.25 -0.01 2.28; Hf -1.21 -1.33 -2.67; Hf -1.53 -2.85 0.26; O -0.56 -2.98 -1.57; O -0.95 -2.41 2.34; O 3.02 -0.96 -1.51"}, "hops": [{"top_eV": 0.91, "neighbours_at_the_top_Å": "O 1.96, O 2.02, O 2.05, O 2.57, O 2.60, O 2.80", "next_site_eV": 0.63, "neighbours_there_Å": "O 1.98, O 2.06, O 2.07, O 2.30, O 2.56", "guest_moves_Å": 2.1, "film's_largest_move_Å": 0.4, "lesser_sites_passed": 1}, {"top_eV": 1.76, "neighbours_at_the_top_Å": "O 2.01, O 2.13, O 2.19, O 2.21, O 2.31, O 2.76, O 2.80", "next_site_eV": 0.8, "neighbours_there_Å": "O 2.04, O 2.15, O 2.27, O 2.28, O 2.34, O 2.53", "guest_moves_Å": 3.5, "film's_largest_move_Å": 0.7, "lesser_sites_passed": 2}, {"top_eV": 2.07, "neighbours_at_the_top_Å": "O 1.93, O 2.02, O 2.06, O 2.70", "next_site_eV": 1.18, "neighbours_there_Å": "O 2.08, O 2.11, O 2.16, O 2.28, O 2.60, O 2.73", "guest_moves_Å": 3.1, "film's_largest_move_Å": 0.7}, {"top_eV": 1.64, "neighbours_at_the_top_Å": "O 2.06, O 2.19, O 2.25, O 2.58", "next_site_eV": 1.21, "neighbours_there_Å": "O 1.92, O 2.08, O 2.14, O 2.44", "guest_moves_Å": 1.5, "film's_largest_move_Å": 0.9}, {"top_eV": 1.95, "neighbours_at_the_top_Å": "O 2.01, O 2.13, O 2.13, O 2.32, O 2.73", "next_site_eV": 0.51, "neighbours_there_Å": "O 2.13, O 2.15, O 2.28, O 2.32, O 2.48", "guest_moves_Å": 4.4, "film's_largest_move_Å": 0.5, "lesser_sites_passed": 3}, {"top_eV": 0.96, "neighbours_at_the_top_Å": "O 2.14, O 2.17, O 2.19, O 2.27, O 2.72", "next_site_eV": 0.38, "neighbours_there_Å": "O 2.02, O 2.03, O 2.04", "guest_moves_Å": 3.4, "film's_largest_move_Å": 0.3, "lesser_sites_passed": 5}], "film's_bonds_changed_at_the_end": "none", "lasting_change_in_the_film_eV": 0.0}}}, "doubts": ["Some of these results are doubtful; see the notes after them."], "notes_on_the_results": {"doubts": ["At the highest top in cell 1, in r²SCAN, r²SCAN+rVV10, PBEsol, HSE06 and DD-PBE0, an electron lies in the film, away from the guest.", "At the highest top in cell 2, in r²SCAN, r²SCAN+rVV10, PBEsol and HSE06, an electron lies in the film, away from the guest."]}, "run_times": ["further relaxations at one charge, in r²SCAN at the searches' cutoff, in our DFT code, 3 runs (109 atoms): 184 to 205 s each on one H100.", "a stretch of the search for hops, in r²SCAN at the searches' cutoff, in our DFT code, 3 runs (109 atoms): 1,963 to 3,881 s each on one H100.", "single points in r²SCAN, with the search for lower states, in our DFT code, 10 runs (108 to 109 atoms): 280 to 2,852 s each on 8 vCPUs (AMD EPYC 9755).", "single points in r²SCAN, then r²SCAN+rVV10, then PBEsol, with the search for lower states, in our DFT code, 9 runs (109 atoms): 288 to 730 s each on 8 vCPUs (AMD EPYC 9755).", "single points in HSE06, then DD-PBE0, with the search for lower states, in our DFT code, 9 runs (109 atoms): 40 to 74 s each on one H100.", "relaxations of the film with the guest taken out, in r²SCAN at the searches' cutoff, in our DFT code, 3 runs (108 atoms): 417 to 636 s each on 4 vCPUs (AMD EPYC 9755).", "bands that could complete a lower chain, in r²SCAN at the searches' cutoff, in our DFT code, 2 runs (109 atoms): 140 to 152 s each on one H100."]}